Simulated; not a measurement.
{"formula": "Mn5Ti(PO4)6", "space_group": "P1", "property": "band gap and magnetic moments under pressure", "method": {"name": "r²SCAN+U (U = 1.7 eV on Mn and 1.4 eV on Ti), from cells of slightly less and more volume with the shape and atoms relaxed, at 0 K", "program": "dft", "known_error": "In our tests of r²SCAN on nine mostly stiff crystals without moments, the gap's dE/d ln V was on average 1.0 eV from the measured one and its dE/dP 7 meV per GPa, though a soft crystal's error per GPa can be many times that, and those tests say nothing of a magnet's slopes."}, "notes": ["The remaining notes are on the crystal's structure and ground state.", "In our tests on oxides of divalent Mn or Ni, the gap in r²SCAN with a U was mostly too narrow, by up to 1.8 eV.", "r²SCAN+U can choose the wrong magnetic order, or give one to a crystal that really has none.", "With a U, an order of the d orbitals can distort a crystal far more than it really does."], "caution": "Some of these results are doubtful; see the notes after them.", "values": {"gap_slope_with_pressure_meV_per_GPa": null, "gap_slope_with_log_volume_eV": null, "least_direct_gap_slope_with_log_volume_eV": -0.05, "log_moment_slope_with_log_volume": 0.19, "hydrostatic_bulk_modulus_GPa": 128}, "structure": {"cell": {"a": 8.373, "b": 8.446, "c": 8.545, "alpha": 119.58, "beta": 118.69, "gamma": 90}, "sites": [["Mn", "1a", 0, 0, 0], ["Mn", "1a", 0.0652, 0.3504, 0.7041], ["Mn", "1a", 0.4298, 0.1433, 0.2924], ["Mn", "1a", 0.4994, 0.4967, 0.994], ["Mn", "1a", 0.5687, 0.8532, 0.7124], ["Ti", "1a", 0.9336, 0.6379, 0.2864], ["P", "1a", 0.241, 0.7403, 0.78], ["P", "1a", 0.2524, 0.0391, 0.5031], ["P", "1a", 0.267, 0.4626, 0.2202], ["P", "1a", 0.7413, 0.2386, 0.1962], ["P", "1a", 0.7455, 0.9572, 0.4983], ["P", "1a", 0.7487, 0.5419, 0.7929], ["O", "1a", 0.0711, 0.667, 0.5518], ["O", "1a", 0.0732, 0.8801, 0.3917], ["O", "1a", 0.0784, 0.5039, 0.1877], ["O", "1a", 0.2073, 0.8984, 0.9403], ["O", "1a", 0.2361, 0.0475, 0.32], ["O", "1a", 0.2424, 0.268, 0.1962], ["O", "1a", 0.2584, 0.5739, 0.811], ["O", "1a", 0.2614, 0.2327, 0.6757], ["O", "1a", 0.2918, 0.4455, 0.0486], ["O", "1a", 0.4306, 0.8069, 0.8115], ["O", "1a", 0.4346, 0.0013, 0.6258], ["O", "1a", 0.4389, 0.6224, 0.4413], ["O", "1a", 0.5571, 0.1875, 0.1779], ["O", "1a", 0.5636, 0.9874, 0.3662], ["O", "1a", 0.5684, 0.3861, 0.5947], ["O", "1a", 0.7346, 0.4059, 0.1647], ["O", "1a", 0.7429, 0.7611, 0.3341], ["O", "1a", 0.7478, 0.577, 0.9894], ["O", "1a", 0.7499, 0.0717, 0.007], ["O", "1a", 0.7535, 0.94, 0.6754], ["O", "1a", 0.76, 0.7385, 0.8157], ["O", "1a", 0.9229, 0.2851, 0.3974], ["O", "1a", 0.9279, 0.1181, 0.6262], ["O", "1a", 0.9342, 0.5078, 0.813]], "relaxed_in": "r²SCAN+U (U = 1.7 eV on Mn and 1.4 eV on Ti)", "starting_structure": "a calculated one from the Materials Project"}, "ground_state": {"method": "r²SCAN+U", "program": "dft", "energy_above_hull_meV_per_atom": 37, "band_gap_eV": 0.72, "magnetic_order": "ferrimagnetic"}, "notes_on_the_results": {"notes": ["With 2% less and more volume (steps of 0.02 in ln V), and the shape and atoms relaxed, in the same magnetic order, the pressure changes by +2.62 and −2.50 GPa, which is a bulk modulus of 128 GPa. Each 1% of volume changes a by 0.26%, b by 0.29% and c by 0.32%, and the angles too.", "The r²SCAN+U gap changes by −12 meV when squeezed and by +2 meV when stretched. Those make no single slope. The squeezed side alone gives a dE/d ln V of 0.59 eV and the stretched side 0.12, and neither counts as a result.", "The least direct gap changes by −2 meV when squeezed and by −4 meV when stretched, so its dE/d ln V is −0.05 eV and its dE/dP is 0.4 meV per GPa. The two sides differ, so that slope is rough.", "The integral of the spin density's size, which is 0.60 μB per atom, changes by −0.35% when squeezed and by +0.43% when stretched, so d ln m/d ln V is 0.19. The net moment doesn't change.", "A slope of under 1 eV in the volume is within the method's error, so even its sign is unsure.", "The remaining notes are on the crystal's structure and ground state.", "The crystal's relaxation began in space group R3 with 36 atoms in the primitive cell, and didn't keep that symmetry."]}, "run_times": {"this_property": ["r²SCAN+U relaxation in a fixed cell, 11 runs (36 atoms, 5×5×5 k-mesh, spin-polarised): from 4.5 min (5 steps) to 25 min (8 steps) on 16 vCPUs, summing to 2.0 h.", "r²SCAN+U single point with band energies, 3 runs (36 atoms, 5×5×5 k-mesh, spin-polarised): from 2.0 min (bands at 51 k-points) to 3.7 min (bands at 50 k-points) on 16 vCPUs, summing to 9.0 min.", "Together these used 35 vCPU-hours."]}}